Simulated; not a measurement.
{"material": "amorphous As₄₃Te₅₇", "family": "selector and phase-change alloys", "design": {"base": "Te", "second": "As", "second_percent": 43, "third": null, "third_percent": 0, "fourth": null, "fourth_percent": 0}, "nominal_atomic_percent": {"As": 43.0, "Te": 57.0}, "method": "A learned potential (a NEP) cooled 6 melts of about 100 atoms (starting temperature 1200 K) at 0.7 K/ps, under 0.3 GPa, and another, PET-MAD, annealed them. r²SCAN+rVV10 then relaxed each glass's atoms and volume at 0 K. The melts were cooled under a load, which was chosen to bring six trial glasses near their measured densities. So fast a quench leaves more disorder than a real glass has, and the composition may really crystallise or unmix. VASP then calculated the cells in r²SCAN+rVV10 at one k-point, without spin. A cell counts as relaxed if no force is over 0.15 eV/Å. A learned potential proposes how the ions follow a strain or a field, and directions in which it slides are pinned. That can leave one cell's modulus a fifth too high. The moduli are Voigt's averages, an upper bound. Neighbours are counted within 0.4 Å of the sum of their covalent radii but not across four-membered rings, and their means are over the atoms. The mean bond length averages each kind of bond's median. The formation energy is from the elements' crystals and molecules, whose runs had their own cutoff and k-meshes, with no correction. The electrons' responses are plain r²SCAN's. The spectrum is of independent electrons on a finer mesh, with the empty bands raised by HSE06's shift. Tauc's line is fitted where α is 100,000 to 400,000 per cm. The index is at 1550 nm, from that spectrum alone. The index leaves out the defects' absorption, below the Tauc gap or under 0.25 eV in r²SCAN. A nearly gapless cell's index can be a fifth from the others'.", "check_against_measurements": {"summary": "Against measurements on chalcogenide films and glasses, this method's mean error, and its root-mean-square error in a change, were: density 3% low and 4% (32 cases, and 1 with no value); Young's modulus 14% low and 20% (32 cases); index 7% high and 11% (18 cases); dielectric constant κ 4% high and 24% (8 cases, and 2 with no value); Tauc gap 22% low and 29% (27 cases). Over amorphous materials of all sorts, they were 1% high and 2% for 50 bond lengths, and 1% high and 13% for 53 coordination numbers. Between like materials the Tauc gap did no better than predicting no change. There were too few cases to judge dielectric constant κ. No formation energy or thermal conductivity was compared.", "properties": {"density": {"bar": "met", "least_change_taken_as_resolved": "10%"}, "Young's modulus": {"bar": "missed, with an error in a change of 20%, against a bar of 13% and 44% for predicting no change", "least_change_taken_as_resolved": "22%"}, "refractive index": {"bar": "missed, with an error in a change of 11%, against a bar of 3.5% and 22% for predicting no change", "least_change_taken_as_resolved": "13%"}, "mean bond length": {"bar": "missed, with an error in a change of 2.7% among films, against a bar of 2% and 22% for predicting no change", "least_change_taken_as_resolved": "4%"}, "mean coordination number": {"bar": "missed, with an error in a change of 13% (15% among films), against a bar of 10% and 69% for predicting no change", "least_change_taken_as_resolved": "17%"}}, "failed": {"Tauc gap, between like materials": "an error in a change of 29%, against a bar of 9% and 24% for predicting no change"}}, "remarks": ["Tauc's line is fitted to the cells' mean r²SCAN spectrum of independent electrons, raised by that much, where α is 100,000 to 400,000 cm⁻¹."], "density_g_per_cm3": {"mean": 5.391, "standard_error": 0.023, "cells": 6}, "youngs_modulus_gpa": {"mean": 19.927, "standard_error": 0.621, "cells": 6}, "refractive_index": {"mean": 4.452, "standard_error": 0.057, "cells": 4}, "tauc_gap_ev": {"mean": 0.741, "standard_error": 0.041, "cells": 4}, "mean_coordination": {"mean": 2.48, "standard_error": 0.016, "cells": 6}, "mean_bond_length_angstrom": {"mean": 2.65, "standard_error": 0.003, "cells": 6}, "formation_energy_ev_per_atom": {"mean": 0.118, "standard_error": 0.003, "cells": 6}, "reuss_lower_bound_on_youngs_modulus_gpa": 17.489, "neighbours": {"As": {"As": {"number": 1.45, "median_distance_angstrom": 2.499}, "Te": {"number": 1.57, "median_distance_angstrom": 2.652}}, "Te": {"As": {"number": 1.184, "median_distance_angstrom": 2.652}, "Te": {"number": 0.889, "median_distance_angstrom": 2.828}}}, "spectrum": {"note": "Near and below the gap it includes the defect states that so fast a quench leaves.", "photon_energy_ev": [0.2, 0.7, 1.2, 1.7, 2.2, 2.7, 3.2, 3.7], "epsilon_2": [0.0, 4.41, 6.406, 13.761, 16.529, 17.094, 15.536, 13.594]}, "notes_on_the_results": {"remarks": ["Cell 1 gave no response to a field. The electrons didn't reach self-consistency.", "Cell 2 gave no response to a field. Its gap in r²SCAN is under 0.25 eV, which is too narrow for a finite field.", "Cell 4 gave no response to a field. Its ε∞ was very uneven or far too large, as a level in the gap can make it, and is left out.", "HSE06's highest filled and lowest empty levels at Γ, which may be a defect's, lie 0.67, 0.34, 0.76, 0.56 eV apart in the cells. It puts the six levels on each side of the gap 0.32 eV further apart, on average, than r²SCAN does.", "The cells' own indices are 4.548, 4.301, 4.549, 4.420, and those cells' mean density is 5.364 g/cm³.", "These cells' mean spectrum absorbs at the index's wavelength (α is about 40,000 cm⁻¹), so that figure is the real part."]}, "run_times": ["melt and quench on a learned NEP in LAMMPS, and an anneal on PET-MAD-S 1.6, 6 runs (98 to 102 atoms): 729 to 1,233 s each on 4 vCPUs (AMD EPYC, Intel Xeon).", "r²SCAN+rVV10 relaxation in VASP, 6 runs (98 to 102 atoms): 790 to 4,372 s each on 16 vCPUs (AMD EPYC, Intel Xeon).", "r²SCAN response to a field in VASP, with no result, 2 runs: 109 to 7,021 s each on 16 vCPUs (AMD EPYC).", "r²SCAN+rVV10 elastic constants in VASP, 6 runs (98 to 102 atoms): 872 to 1,574 s each on 16 vCPUs (AMD EPYC).", "HSE06 levels in VASP, 4 runs (98 to 102 atoms): 179 to 279 s each on 16 vCPUs (AMD EPYC, Intel Xeon).", "r²SCAN optical spectrum in VASP, 4 runs (98 to 102 atoms): 522 to 1,935 s each on 16 vCPUs (AMD EPYC, Intel Xeon).", "r²SCAN response to a field in VASP, 2 runs (98 to 102 atoms): 3,325 to 4,413 s each on 16 vCPUs (AMD EPYC).", "r²SCAN+rVV10 force constants in VASP, 2 runs (98 to 102 atoms): 863 to 988 s each on 16 vCPUs (AMD EPYC, Intel Xeon)."]}